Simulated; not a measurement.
{"film": "amorphous In–Ga–Zn oxide (In:Ga:Zn = 1:3:6)", "defect": "one added H", "method": "Plane-wave PAW DFT in VASP 6.6.1, with the potentials In_d, Ga_d_GW, Zn, O and H, at 450 eV, in a periodic amorphous cell of about 72 metal atoms, made self-consistent at the one k-point (¼, ¼, ¼). Each run begins with a rough one in PBEsol, which in a charged cell gives a BRMIX warning, as it starts from neutral atoms. Every run is a single point at a structure that r²SCAN relaxed in our DFT code, in a cell that a learned potential had quenched. A defect's structure is a minimum from a search about one site. It needn't be the lowest there, nor its charge the stable one. The cell has one defect for about 100 O, and a uniform background cancels any charge. Its O are matched to the perfect film's by the least movement, which also names any vacant site, and a distance from the defect is from the nearest of that site and its H. r²SCAN and LAK are meta-GGAs, and HSE06 is a screened hybrid. A quadrupole coupling, as NMR sees it, is C_Q = eQV_zz/h, where V_zz is the largest principal value in size of the electric field gradient at the nucleus, with the atoms at rest and no spin. η is that tensor's asymmetry, from 0 to 1, and near 1 the sign of C_Q means little. Q is 2.85783 for ²H, −25.58 for ¹⁷O, 772 for ¹¹⁵In, 107 for ⁷¹Ga and 122 for ⁶⁷Zn, in mb (Pyykkö, Mol. Phys. 116, 1328, 2018), the last good to 8%. The cores are frozen, so their polarisation is left out. The atoms described are any H, any hydroxyl's O, the nearest metal to any H on metal and, where electrons are trapped, the nearby metal or pair of metals whose spheres gain most s electrons in r²SCAN. Beside an H, those must also match the metals that hold the electrons in our DFT code. If that leaves no O or no metal, the most changed one is added, which is that within 4 Å whose 1s level the defect moves most, up or down. In, Ga and Zn count as bonded to O within 2.65, 2.35 and 2.5 Å, and to H within 2.45, 2.2 and 2.25, and H to O within 1.3.", "film's_making": "The film is modelled by 8 cubic, periodic and stoichiometric cells of 154 atoms, with no surface and no hydrogen of their own. A learned potential cooled each from a melt, at 10 K/ps from 1,900 to 700 K, at no pressure. r²SCAN relaxed the cells to zero pressure, though a cube keeps a shear stress of about 1 GPa, and aged them: it put a vacancy (neutral, and +2) or a proton at each O, or a hydride beside each metal atom, relaxed, undid that and relaxed again, and kept any form that was over 0.04 eV lower with no O–O or metal–metal bond. A wider search can still find lower ones. A sputtered or ALD film isn't made so, and its structure may differ.", "known_errors": "Against PySCF's r²SCAN with all electrons in 11 small molecules, the gradients at In, Ga and Zn were on average 10 to 12% too small with the usual potentials, and 2 to 4% with semicore ones, which free the next s and p shells. With either they were about 4% too small at O, and 3% too large at H. In four cells of amorphous InGaZnO₄, semicore potentials raised In's by 10%, Ga's by 9% and Zn's by 4%. No value here is corrected for that. In five defects' cells with the usual potentials, a cutoff of 600 eV or four k-points moved an element's in r²SCAN by under 1% on average. No larger cell was tried, and no second code has repeated a film.", "lab_check": "Against seven measured couplings of Zn, Ga and O in crystalline oxides and hydroxides, r²SCAN's median miss was 20%, which misses our bar of 15%, LAK's 20% and HSE06's 18%. r²SCAN's were 20 to 26% too small at three Ga, 43% at the one Zn, and up to 17% too large at three O. With semicore potentials, which we tried afterwards, its median miss was 18%. We found none at In or H, or in a film.", "series": "Quadrupole couplings: added H atoms in amorphous In–Ga–Zn oxide (In:Ga:Zn = 1:3:6)", "cell": {"name": "cell 4, site 91", "atoms_with_no_defect": "In7 Ga21 Zn42 O84", "side_Å": 12.47, "film's_density_g/cm³": 5.44}, "charge": "−1", "hydrogen_is": "H on metal", "atoms_within_4_Å_of_the_defect_or_described_below,_by_their_numbers_in_this_cell,_xyz_in_Å": "H 154: 0.00 0.00 0.00; Zn 57: -0.28 0.58 1.59; In 3: -0.47 0.20 -1.77; O 103: -1.46 -0.99 1.67; O 91: 1.58 -0.04 -2.18; O 102: 2.47 0.96 0.53; In 5: 0.07 -2.42 1.26; O 134: 0.65 -2.51 -0.86; O 106: 0.44 2.43 -1.34; O 97: -1.15 2.26 1.30; O 115: -2.24 1.22 -1.85; Zn 56: 2.34 -1.82 -1.53; In 4: 2.51 1.82 -1.37; O 104: 0.96 1.28 3.00; O 145: -1.46 -1.68 -2.58; O 71: 1.06 -1.65 2.84; Ga 20: -3.17 -0.80 1.16; Zn 28: 1.96 2.39 1.72; Zn 62: -0.57 3.53 0.00; O 93: -3.63 -1.26 -0.56; Ga 12: -3.45 1.73 -0.60; Zn 63: 2.26 -0.15 3.23", "about_this_form": ["This form came from a search for H on metal, which usually isn't the lowest at this charge: in r²SCAN a hydroxyl beside a metal–metal bond is often lower."], "nuclei": [{"nucleus": "²H of atom 154", "is": "an H on metal", "neighbours_(and_how_many_O_each_metal_has)": "Zn at 1.71 Å (3 O), In at 1.84 Å (5 O); nearest O at 2.43 and 2.69 Å", "C_Q_MHz": {"r²SCAN": 0.073, "LAK": 0.075, "HSE06": 0.076}, "η": {"r²SCAN": 0.17, "LAK": 0.18, "HSE06": 0.18}}, {"nucleus": "¹⁷O of atom 103", "is": "the most changed O within 4 Å", "neighbours_(and_how_many_O_each_metal_has)": "Ga at 1.79 Å (4 O), Zn at 1.96 Å (3 O), In at 2.14 Å (5 O)", "from_the_defect_Å": 2.43, "in_the_perfect_film": "Ga at 1.87 Å (4 O), Zn at 2.09 Å (4 O), In at 2.19 Å (5 O), In at 2.50 Å (6 O)", "moved_from_there_Å": 1.13, "in_the_perfect_film_in_r²SCAN": {"C_Q_MHz": -3.53, "η": 0.45}, "C_Q_MHz": {"r²SCAN": 5.16, "LAK": 4.8, "HSE06": 5.3}, "η": {"r²SCAN": 0.65, "LAK": 0.64, "HSE06": 0.68}}, {"nucleus": "⁶⁷Zn of atom 57", "is": "the nearest metal to an H on metal", "neighbours": "O at 1.91, 1.96 and 2.01 Å; H at 1.71 Å; nearest metal Zn at 2.89 Å", "from_the_defect_Å": 1.71, "in_the_perfect_film": "O at 1.97, 2.00, 2.09 and 2.11 Å; nearest metal Zn at 2.80 Å", "moved_from_there_Å": 0.45, "in_the_perfect_film_in_r²SCAN": {"C_Q_MHz": 43.1, "η": 0.03}, "C_Q_MHz": {"r²SCAN": 19.6, "LAK": 19.7, "HSE06": 19.9}, "η": {"r²SCAN": 0.96, "LAK": 0.96, "HSE06": 0.98}}], "other_atoms_within_4_Å": {"columns": "the atom (and its neighbours), its distance from the defect in Å, C_Q in MHz in the perfect film in r²SCAN, the same here in r²SCAN, LAK and HSE06, and η here in r²SCAN", "rows": ["In 3 (5 O and 1 H, was 6 O) 1.84 -378 264 263 276 0.94", "O 91 (In2GaZn) 2.69 2.34 -1.36 -1.33 -1.44 0.73", "O 102 (In2Zn) 2.70 -2.85 3.78 3.45 4.00 0.89", "In 5 (5 O) 2.73 200 190 188 200 0.80", "O 134 (InGaZn2) 2.73 -2.88 -3.47 -3.34 -3.64 0.26", "O 106 (In2GaZn) 2.81 -2.36 -2.02 -1.97 -2.11 0.43", "O 97 (InZn2) 2.85 6.03 5.43 5.13 5.63 0.31", "O 115 (InGaZn) 3.15 6.22 5.95 5.58 6.16 0.42", "Zn 56 (4 O) 3.33 34.1 31.8 32.4 32.1 0.15", "In 4 (6 O) 3.39 182 -215 -213 -227 0.59", "O 104 (Zn4) 3.40 -2.26 -1.83 -1.68 -1.89 0.80", "O 145 (InZn3) 3.41 -1.81 -1.95 -1.84 -2.04 0.39", "O 71 (InZn2, was InZn3) 3.45 4.47 4.75 4.28 4.97 0.50", "Ga 20 (4 O) 3.47 -8.7 -14.3 -14.4 -15.1 0.74", "Zn 28 (4 O) 3.54 -9.6 -12.1 -12.4 -12.7 0.72", "Zn 62 (4 O) 3.58 -22.3 -26.0 -26.4 -27.2 0.32", "O 93 (Ga2Zn) 3.89 5.15 5.22 4.90 5.40 0.56", "Ga 12 (4 O) 3.90 -23.9 -24.3 -24.3 -25.3 0.95", "Zn 63 (4 O, was 5 O) 3.94 -27.7 17.8 18.1 18.5 0.92"]}, "run_times": ["r²SCAN ground state, with core levels and field gradients, in VASP, 2 runs (154 to 155 atoms): 381 to 477 s each on 16 vCPUs (AMD EPYC, Intel Xeon).", "LAK ground state, with core levels and field gradients, in VASP (155 atoms): 566 s on 16 vCPUs (Intel Xeon).", "HSE06 ground state, with core levels and field gradients, in VASP (155 atoms): 2,675 s on 16 vCPUs (Intel Xeon)."]}